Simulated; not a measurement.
{"material": "amorphous Si₀.₈Al₀.₂O₁.₆₃N₀.₁₈ on 4H-SiC", "family": "amorphous insulators on GaN and silicon carbide", "design": {"channel": "4H-SiC", "host": "Si", "guest": "Al", "share": 0.2, "nitrogen": 0.1}, "what": "one periodic stack of amorphous Si₀.₈Al₀.₂O₁.₆₃N₀.₁₈ and 4H-SiC(0001), with two interfaces", "formula": "Al8C120H24N8O76Si152", "method": "Quenched from the melt with the learned potential PET-MAD, and partly relaxed in r²SCAN with the channel's inner planes held. The barriers use this stack's line-up, HSE06 edges for the channel, and dielectric-dependent PBE0 edges for the vibrating glass. The channel is two mirrored halves, whose backs are capped with hydrogen and face each other across a gap.", "check_against_measurements": {"summary": "Barriers for holes were compared with 18 photoemission values from three groups, mostly of simple oxides on GaN. A change of insulator within one group's values was 0.63 eV off, against 1.03 eV for predicting no change, but among the metal oxides alone it was hardly better than predicting no change. Barriers for electrons failed the same check (1.6 eV off, no better than no change), and oxynitrides, the interface's own dipole and the other properties are unchecked.", "properties": {"barrier for holes": {"bar": "missed, with an error in a change of 0.63 eV, where 0.5 was allowed and predicting no change gives 1.03", "least_change_taken_as_resolved": "0.65 eV"}}, "failed": {"barrier for electrons": "an error in a change of 1.63 eV, against a bar of 0.50 and 1.60 for predicting no change"}}, "known_limit": "Against 12 measured cases on GaN and SiC, ten of this method's conduction edges were within about 0.8 eV, as often high as low. MgO's was about 3 eV too low, and that of an oxide of Al and Ti 1.5 eV too high. So a change in the barrier for electrons between insulators was no better than predicting none.", "caveats": ["By our own rule, a cell is partly crystallised if its cations' strongest Bragg peak is over half a perfect crystal's. Glassy ones have 0.15 to 0.4 of it, and some lie between.", "The hybrid's gaps of these glasses can miss those of real films by about 2 eV either way. Silica's is 9.9 eV against a measured 8.9 (Afanas'ev and Stesmans, 2000), and MgO's barriers on GaN are 2.3 eV for holes and 0.1 for electrons, against a measured 1.2 and 2.8 (Supardan and colleagues, 2019)."], "against_photoemission": "This very pair wasn't compared. In the check's SiO₂ on 4H-SiC, the insulator's conduction edge over the channel's valence edge is 0.13 eV above one group's measured value, and the barrier for holes is 0.88 eV above one group's measured value. Nitrogen moves the valence edge, and this design may miss by another amount.", "quench_ps": 13.8, "partly_crystallised": false, "strongest_bragg_peak_of_the_cations": 0.273, "barriers_ev": {"electrons": 2.028, "holes": 3.063}, "r2scan_gap_at_one_k_point_ev": 0.473, "largest_force_left_ev_angstrom": 0.08, "structure_from_learned_potential": {"lattice_angstrom": [[9.228, 5.328, 0.0], [-9.228, 5.328, 0.0], [0.0, 0.0, 45.567]], "sites_fractional": [["Si", 0.9999, 0.5015, 0.6027], ["Si", 0.1623, 0.8303, 0.6002], ["Si", 0.0032, 0.0066, 0.6009], ["Si", 0.1702, 0.338, 0.6003], ["Si", 0.3286, 0.671, 0.6001], ["Si", 0.3283, 0.1695, 0.5977], ["Si", 0.499, 0.5097, 0.5985], ["Si", 0.6632, 0.848, 0.6013], ["Si", 0.4966, 0.0081, 0.6008], ["Si", 0.6593, 0.3415, 0.6032], ["Si", 0.8337, 0.6833, 0.6009], ["Si", 0.8352, 0.1724, 0.6042], ["C", 0.1612, 0.6653, 0.5861], ["C", 0.3291, 0.0017, 0.5869], ["C", 0.1652, 0.1705, 0.5857], ["C", 0.3324, 0.5066, 0.5866], ["C", 0.4953, 0.8401, 0.5875], ["C", 0.497, 0.3386, 0.5867], ["C", 0.6658, 0.6783, 0.5872], ["C", 0.8349, 0.0072, 0.5884], ["C", 0.6676, 0.1753, 0.5895], ["C", 0.8305, 0.5072, 0.5908], ["C", 0.0016, 0.8401, 0.5869], ["C", 0.9986, 0.3355, 0.5886], ["Si", 0.1652, 0.6656, 0.5456], ["Si", 0.3324, 0.9996, 0.5456], ["Si", 0.1661, 0.1669, 0.5451], ["Si", 0.3328, 0.5011, 0.5455], ["Si", 0.4992, 0.8345, 0.546], ["Si", 0.4999, 0.334, 0.5454], ["Si", 0.6669, 0.6695, 0.5458], ["Si", 0.8337, 0.0017, 0.5465], ["Si", 0.6675, 0.1687, 0.5469], ["Si", 0.8329, 0.501, 0.5471], ["Si", 0.0003, 0.8344, 0.5457], ["Si", 0.9993, 0.3333, 0.5467], ["C", 0.1667, 0.5, 0.5324], ["C", 0.3333, 0.8333, 0.5324], ["C", 0.1667, 1.0, 0.5324], ["C", 0.3333, 0.3333, 0.5324], ["C", 0.5, 0.6667, 0.5324], ["C", 0.5, 0.1667, 0.5324], ["C", 0.6667, 0.5, 0.5324], ["C", 0.8333, 0.8333, 0.5324], ["C", 0.6667, 1.0, 0.5324], ["C", 0.8333, 0.3333, 0.5324], ["C", 0.0, 0.6667, 0.5324], ["C", 0.0, 0.1667, 0.5324], ["Si", 0.1667, 0.5, 0.4909], ["Si", 0.3333, 0.8333, 0.4909], ["Si", 0.1667, 1.0, 0.4909], ["Si", 0.3333, 0.3333, 0.4909], ["Si", 0.5, 0.6667, 0.4909], ["Si", 0.5, 0.1667, 0.4909], ["Si", 0.6667, 0.5, 0.4909], ["Si", 0.8333, 0.8333, 0.4909], ["Si", 0.6667, 1.0, 0.4909], ["Si", 0.8333, 0.3333, 0.4909], ["Si", 0.0, 0.6667, 0.4909], ["Si", 0.0, 0.1667, 0.4909], ["C", 0.1667, 0.6667, 0.477], ["C", 0.3333, 0.0, 0.477], ["C", 0.1667, 0.1667, 0.477], ["C", 0.3333, 0.5, 0.477], ["C", 0.5, 0.8333, 0.477], ["C", 0.5, 0.3333, 0.477], ["C", 0.6667, 0.6667, 0.477], ["C", 0.8333, 0.0, 0.477], ["C", 0.6667, 0.1667, 0.477], ["C", 0.8333, 0.5, 0.477], ["C", 0.0, 0.8333, 0.477], ["C", 0.0, 0.3333, 0.477], ["Si", 0.1667, 0.6667, 0.4356], ["Si", 0.3333, 0.0, 0.4356], ["Si", 0.1667, 0.1667, 0.4356], ["Si", 0.3333, 0.5, 0.4356], ["Si", 0.5, 0.8333, 0.4356], ["Si", 0.5, 0.3333, 0.4356], ["Si", 0.6667, 0.6667, 0.4356], ["Si", 0.8333, 0.0, 0.4356], ["Si", 0.6667, 0.1667, 0.4356], ["Si", 0.8333, 0.5, 0.4356], ["Si", 0.0, 0.8333, 0.4356], ["Si", 0.0, 0.3333, 0.4356], ["C", 1.0, 0.5, 0.4219], ["C", 0.1667, 0.8333, 0.4219], ["C", 0.0, 0.0, 0.4219], ["C", 0.1667, 0.3333, 0.4219], ["C", 0.3333, 0.6667, 0.4219], ["C", 0.3333, 0.1667, 0.4219], ["C", 0.5, 0.5, 0.4219], ["C", 0.6667, 0.8333, 0.4219], ["C", 0.5, 1.0, 0.4219], ["C", 0.6667, 0.3333, 0.4219], ["C", 0.8333, 0.6667, 0.4219], ["C", 0.8333, 0.1667, 0.4219], ["Si", 1.0, 0.5, 0.3804], ["Si", 0.1667, 0.8333, 0.3804], ["Si", 0.0, 0.0, 0.3804], ["Si", 0.1667, 0.3333, 0.3804], ["Si", 0.3333, 0.6667, 0.3804], ["Si", 0.3333, 0.1667, 0.3804], ["Si", 0.5, 0.5, 0.3804], ["Si", 0.6667, 0.8333, 0.3804], ["Si", 0.5, 1.0, 0.3804], ["Si", 0.6667, 0.3333, 0.3804], ["Si", 0.8333, 0.6667, 0.3804], ["Si", 0.8333, 0.1667, 0.3804], ["C", 0.1667, 0.6667, 0.3665], ["C", 0.3333, 0.0, 0.3665], ["C", 0.1667, 0.1667, 0.3665], ["C", 0.3333, 0.5, 0.3665], ["C", 0.5, 0.8333, 0.3665], ["C", 0.5, 0.3333, 0.3665], ["C", 0.6667, 0.6667, 0.3665], ["C", 0.8333, 0.0, 0.3665], ["C", 0.6667, 0.1667, 0.3665], ["C", 0.8333, 0.5, 0.3665], ["C", 0.0, 0.8333, 0.3665], ["C", 0.0, 0.3333, 0.3665], ["H", 0.1667, 0.6667, 0.3431], ["H", 0.3333, 0.0, 0.3431], ["H", 0.1667, 0.1667, 0.3431], ["H", 0.3333, 0.5, 0.3431], ["H", 0.5, 0.8333, 0.3431], ["H", 0.5, 0.3333, 0.3431], ["H", 0.6667, 0.6667, 0.3431], ["H", 0.8333, 0.0, 0.3431], ["H", 0.6667, 0.1667, 0.3431], ["H", 0.8333, 0.5, 0.3431], ["H", 0.0, 0.8333, 0.3431], ["H", 0.0, 0.3333, 0.3431], ["Si", 0.0038, 0.4974, 0.9984], ["Si", 0.1649, 0.835, 0.997], ["Si", 0.008, 0.0022, 0.9973], ["Si", 0.1593, 0.33, 0.9996], ["Si", 0.33, 0.6643, 0.9962], ["Si", 0.3429, 0.1714, 0.9996], ["Si", 0.502, 0.5003, 0.002], ["Si", 0.6668, 0.8287, 0.9993], ["Si", 0.5027, 0.9951, 0.9993], ["Si", 0.6712, 0.3368, 0.0007], ["Si", 0.8358, 0.6677, 0.0015], ["Si", 0.8326, 0.1706, 0.9994], ["C", 0.1672, 0.6688, 0.0115], ["C", 0.3344, 0.9985, 0.0122], ["C", 0.1711, 0.1678, 0.0127], ["C", 0.3306, 0.4987, 0.0123], ["C", 0.499, 0.827, 0.0129], ["C", 0.5047, 0.3355, 0.0148], ["C", 0.6691, 0.6673, 0.0157], ["C", 0.8363, 0.0015, 0.0107], ["C", 0.6661, 0.1662, 0.0138], ["C", 0.8388, 0.5018, 0.0136], ["C", 0.0025, 0.8358, 0.0133], ["C", 0.9971, 0.3322, 0.015], ["Si", 0.167, 0.6674, 0.054], ["Si", 0.333, 0.9992, 0.0544], ["Si", 0.1673, 0.1667, 0.0546], ["Si", 0.3324, 0.5003, 0.0545], ["Si", 0.4991, 0.8312, 0.0546], ["Si", 0.5007, 0.3334, 0.0557], ["Si", 0.6671, 0.6671, 0.056], ["Si", 0.8342, 0.0004, 0.0541], ["Si", 0.6666, 0.1666, 0.0552], ["Si", 0.8347, 0.5002, 0.0551], ["Si", 0.0009, 0.8342, 0.0549], ["Si", 0.9991, 0.3332, 0.0555], ["C", 0.1667, 0.5, 0.069], ["C", 0.3333, 0.8333, 0.069], ["C", 0.1667, 1.0, 0.069], ["C", 0.3333, 0.3333, 0.069], ["C", 0.5, 0.6667, 0.069], ["C", 0.5, 0.1667, 0.069], ["C", 0.6667, 0.5, 0.069], ["C", 0.8333, 0.8333, 0.069], ["C", 0.6667, 1.0, 0.069], ["C", 0.8333, 0.3333, 0.069], ["C", 0.0, 0.6667, 0.069], ["C", 0.0, 0.1667, 0.069], ["Si", 0.1667, 0.5, 0.1105], ["Si", 0.3333, 0.8333, 0.1105], ["Si", 0.1667, 1.0, 0.1105], ["Si", 0.3333, 0.3333, 0.1105], ["Si", 0.5, 0.6667, 0.1105], ["Si", 0.5, 0.1667, 0.1105], ["Si", 0.6667, 0.5, 0.1105], ["Si", 0.8333, 0.8333, 0.1105], ["Si", 0.6667, 1.0, 0.1105], ["Si", 0.8333, 0.3333, 0.1105], ["Si", 0.0, 0.6667, 0.1105], ["Si", 0.0, 0.1667, 0.1105], ["C", 0.1667, 0.6667, 0.1244], ["C", 0.3333, 0.0, 0.1244], ["C", 0.1667, 0.1667, 0.1244], ["C", 0.3333, 0.5, 0.1244], ["C", 0.5, 0.8333, 0.1244], ["C", 0.5, 0.3333, 0.1244], ["C", 0.6667, 0.6667, 0.1244], ["C", 0.8333, 0.0, 0.1244], ["C", 0.6667, 0.1667, 0.1244], ["C", 0.8333, 0.5, 0.1244], ["C", 0.0, 0.8333, 0.1244], ["C", 0.0, 0.3333, 0.1244], ["Si", 0.1667, 0.6667, 0.1658], ["Si", 0.3333, 0.0, 0.1658], ["Si", 0.1667, 0.1667, 0.1658], ["Si", 0.3333, 0.5, 0.1658], ["Si", 0.5, 0.8333, 0.1658], ["Si", 0.5, 0.3333, 0.1658], ["Si", 0.6667, 0.6667, 0.1658], ["Si", 0.8333, 0.0, 0.1658], ["Si", 0.6667, 0.1667, 0.1658], ["Si", 0.8333, 0.5, 0.1658], ["Si", 0.0, 0.8333, 0.1658], ["Si", 0.0, 0.3333, 0.1658], ["C", 1.0, 0.5, 0.1795], ["C", 0.1667, 0.8333, 0.1795], ["C", 0.0, 0.0, 0.1795], ["C", 0.1667, 0.3333, 0.1795], ["C", 0.3333, 0.6667, 0.1795], ["C", 0.3333, 0.1667, 0.1795], ["C", 0.5, 0.5, 0.1795], ["C", 0.6667, 0.8333, 0.1795], ["C", 0.5, 1.0, 0.1795], ["C", 0.6667, 0.3333, 0.1795], ["C", 0.8333, 0.6667, 0.1795], ["C", 0.8333, 0.1667, 0.1795], ["Si", 1.0, 0.5, 0.221], ["Si", 0.1667, 0.8333, 0.221], ["Si", 0.0, 0.0, 0.221], ["Si", 0.1667, 0.3333, 0.221], ["Si", 0.3333, 0.6667, 0.221], ["Si", 0.3333, 0.1667, 0.221], ["Si", 0.5, 0.5, 0.221], ["Si", 0.6667, 0.8333, 0.221], ["Si", 0.5, 1.0, 0.221], ["Si", 0.6667, 0.3333, 0.221], ["Si", 0.8333, 0.6667, 0.221], ["Si", 0.8333, 0.1667, 0.221], ["C", 0.1667, 0.6667, 0.2349], ["C", 0.3333, 0.0, 0.2349], ["C", 0.1667, 0.1667, 0.2349], ["C", 0.3333, 0.5, 0.2349], ["C", 0.5, 0.8333, 0.2349], ["C", 0.5, 0.3333, 0.2349], ["C", 0.6667, 0.6667, 0.2349], ["C", 0.8333, 0.0, 0.2349], ["C", 0.6667, 0.1667, 0.2349], ["C", 0.8333, 0.5, 0.2349], ["C", 0.0, 0.8333, 0.2349], ["C", 0.0, 0.3333, 0.2349], ["H", 0.1667, 0.6667, 0.2583], ["H", 0.3333, 0.0, 0.2583], ["H", 0.1667, 0.1667, 0.2583], ["H", 0.3333, 0.5, 0.2583], ["H", 0.5, 0.8333, 0.2583], ["H", 0.5, 0.3333, 0.2583], ["H", 0.6667, 0.6667, 0.2583], ["H", 0.8333, 0.0, 0.2583], ["H", 0.6667, 0.1667, 0.2583], ["H", 0.8333, 0.5, 0.2583], ["H", 0.0, 0.8333, 0.2583], ["H", 0.0, 0.3333, 0.2583], ["Si", 0.3199, 0.6561, 0.924], ["Al", 0.3242, 0.5698, 0.8077], ["O", 0.7986, 0.6893, 0.7786], ["O", 0.937, 0.1179, 0.7206], ["O", 0.6947, 0.9764, 0.9144], ["O", 0.184, 0.5296, 0.7815], ["O", 0.6743, 0.0329, 0.8609], ["O", 0.9818, 0.2503, 0.7731], ["O", 0.5198, 0.9839, 0.965], ["O", 0.1827, 0.5832, 0.9011], ["Si", 0.6782, 0.6369, 0.8609], ["Si", 0.7176, 0.2629, 0.9391], ["O", 0.86, 0.9742, 0.7818], ["O", 0.011, 0.4788, 0.9629], ["O", 0.6006, 0.668, 0.7324], ["O", 0.305, 0.9221, 0.8164], ["O", 0.7849, 0.5721, 0.8687], ["O", 0.3121, 0.6581, 0.9604], ["N", 0.6125, 0.3369, 0.642], ["Si", 0.4122, 0.0907, 0.8118], ["O", 0.4201, 0.9626, 0.724], ["Al", 0.1498, 0.9326, 0.8244], ["O", 0.2953, 0.143, 0.8238], ["O", 0.0438, 0.8944, 0.854], ["O", 0.3178, 0.4007, 0.8128], ["O", 0.1048, 0.7538, 0.7348], ["Si", 0.8324, 0.7704, 0.6695], ["O", 0.325, 0.1628, 0.6356], ["O", 0.0649, 0.904, 0.7905], ["Si", 0.914, 0.8583, 0.7769], ["Si", 0.9952, 0.3328, 0.9439], ["O", 0.835, 0.7248, 0.6356], ["N", 0.0196, 0.5009, 0.641], ["O", 0.2045, 0.707, 0.6855], ["O", 0.8315, 0.1966, 0.9626], ["O", 0.8223, 0.6694, 0.9655], ["Al", 0.2726, 0.7811, 0.7202], ["O", 0.2535, 0.0487, 0.9199], ["N", 0.7612, 0.8152, 0.8708], ["O", 0.6497, 0.6033, 0.8249], ["Si", 0.0703, 0.2462, 0.8829], ["O", 0.1915, 0.3264, 0.6349], ["O", 0.4238, 0.1411, 0.6851], ["O", 0.1547, 0.8003, 0.6355], ["O", 0.1792, 0.3673, 0.7342], ["Si", 0.5646, 0.2742, 0.7598], ["O", 0.6553, 0.8887, 0.636], ["O", 0.4386, 0.3294, 0.9138], ["Si", 0.5919, 0.0426, 0.7221], ["O", 0.489, 0.3367, 0.7352], ["O", 0.0375, 0.5946, 0.8569], ["O", 0.3865, 0.5513, 0.9186], ["Si", 0.4724, 0.1635, 0.652], ["O", 0.3127, 0.6735, 0.6357], ["O", 0.527, 0.514, 0.9667], ["O", 0.837, 0.366, 0.6879], ["O", 0.1204, 0.3172, 0.9652], ["Si", 0.8677, 0.5038, 0.8512], ["Si", 0.5052, 0.7298, 0.7497], ["Al", 0.5392, 0.9741, 0.9273], ["O", 0.6862, 0.3476, 0.9649], ["O", 0.6662, 0.7985, 0.9636], ["Al", 0.6101, 0.5246, 0.7177], ["O", 0.977, 0.4379, 0.739], ["O", 0.5673, 0.1608, 0.8266], ["O", 0.6974, 0.6028, 0.6793], ["Si", 0.088, 0.4064, 0.7596], ["O", 0.9906, 0.8661, 0.9114], ["O", 0.0645, 0.1561, 0.8179], ["Si", 0.579, 0.4673, 0.6583], ["O", 0.8647, 0.3368, 0.9205], ["O", 0.192, 0.1924, 0.6931], ["O", 0.4884, 0.0361, 0.6366], ["O", 0.853, 0.5309, 0.816], ["O", 0.3734, 0.1904, 0.9648], ["O", 0.4771, 0.6922, 0.7834], ["Si", 0.9483, 0.9088, 0.8797], ["Si", 0.7393, 0.0042, 0.663], ["O", 0.4029, 0.8183, 0.9127], ["Si", 0.4116, 0.1829, 0.9303], ["Al", 0.3738, 0.2448, 0.7051], ["Si", 0.8258, 0.3866, 0.723], ["O", 0.6435, 0.4156, 0.7799], ["N", 0.8398, 0.1763, 0.6433], ["Si", 0.7124, 0.1704, 0.8409], ["O", 0.3655, 0.6942, 0.731], ["N", 0.5575, 0.159, 0.9215], ["Si", 0.7308, 0.5561, 0.8018], ["O", 0.15, 0.8432, 0.9607], ["N", 0.9415, 0.0687, 0.8794], ["Si", 0.1064, 0.9393, 0.9385], ["O", 0.913, 0.8493, 0.7382], ["O", 0.6552, 0.6106, 0.9193], ["N", 0.8, 0.9016, 0.6814], ["O", 0.0266, 0.0212, 0.6366], ["Si", 0.6721, 0.6541, 0.9532], ["O", 0.4424, 0.1365, 0.7767], ["O", 0.8023, 0.152, 0.8138], ["Si", 0.2305, 0.2565, 0.8315], ["Si", 0.9285, 0.1346, 0.7991], ["Si", 0.9365, 0.3441, 0.6629], ["Si", 0.4908, 0.4959, 0.9073], ["Si", 0.0837, 0.251, 0.7096], ["O", 0.6402, 0.9226, 0.738], ["Si", 0.154, 0.5452, 0.8662], ["O", 0.8059, 0.5445, 0.725], ["O", 0.0717, 0.2945, 0.9161], ["O", 0.4711, 0.4114, 0.6867], ["Si", 0.7539, 0.9712, 0.8829], ["O", 0.2165, 0.2552, 0.8669], ["O", 0.9617, 0.7711, 0.6885], ["Al", 0.8096, 0.9352, 0.7221], ["O", 0.5158, 0.5287, 0.8723], ["O", 0.0572, 0.3289, 0.682], ["N", 0.6697, 0.2306, 0.7359], ["O", 0.0317, 0.0031, 0.9615], ["Al", 0.1685, 0.1737, 0.6528], ["O", 0.7927, 0.3296, 0.855], ["O", 0.2835, 0.6124, 0.8422], ["O", 0.0621, 0.3672, 0.862], ["Si", 0.9563, 0.7281, 0.7229], ["O", 0.5106, 0.5238, 0.6342], ["O", 0.6562, 0.0474, 0.6886], ["Si", 0.1731, 0.6708, 0.6522]]}, "structure_after_r2scan": {"lattice_angstrom": [[9.228, 5.328, 0.0], [-9.228, 5.328, 0.0], [0.0, 0.0, 45.567]], "sites_fractional": [["Si", 1.0, 0.4979, 0.6033], ["Si", 0.1625, 0.8269, 0.601], ["Si", 0.0028, 0.003, 0.6014], ["Si", 0.1706, 0.3352, 0.601], ["Si", 0.3295, 0.6683, 0.6007], ["Si", 0.3287, 0.1664, 0.5982], ["Si", 0.4995, 0.5068, 0.5994], ["Si", 0.6636, 0.8441, 0.6017], ["Si", 0.4969, 0.0046, 0.601], ["Si", 0.6593, 0.3376, 0.6035], ["Si", 0.8339, 0.6787, 0.6015], ["Si", 0.8348, 0.1684, 0.6046], ["C", 0.1618, 0.663, 0.5866], ["C", 0.329, 0.9987, 0.5873], ["C", 0.1654, 0.1679, 0.5861], ["C", 0.3331, 0.504, 0.5872], ["C", 0.496, 0.8372, 0.5878], ["C", 0.497, 0.336, 0.5871], ["C", 0.6663, 0.6751, 0.5877], ["C", 0.8348, 0.004, 0.5886], ["C", 0.6677, 0.1721, 0.5897], ["C", 0.831, 0.5041, 0.591], ["C", 0.0015, 0.8367, 0.5875], ["C", 0.9991, 0.3327, 0.5889], ["Si", 0.1652, 0.6652, 0.5458], ["Si", 0.3321, 0.9988, 0.5458], ["Si", 0.1661, 0.1665, 0.5453], ["Si", 0.3329, 0.5006, 0.5458], ["Si", 0.4991, 0.8339, 0.5461], ["Si", 0.4997, 0.3337, 0.5457], ["Si", 0.6669, 0.669, 0.5461], ["Si", 0.8339, 0.0011, 0.5466], ["Si", 0.6676, 0.1682, 0.547], ["Si", 0.8329, 0.5003, 0.5472], ["Si", 0.0004, 0.8339, 0.546], ["Si", 0.9995, 0.3328, 0.5468], ["C", 0.1667, 0.5, 0.5324], ["C", 0.3333, 0.8333, 0.5324], ["C", 0.1667, 1.0, 0.5324], ["C", 0.3333, 0.3333, 0.5324], ["C", 0.5, 0.6667, 0.5324], ["C", 0.5, 0.1667, 0.5324], ["C", 0.6667, 0.5, 0.5324], ["C", 0.8333, 0.8333, 0.5324], ["C", 0.6667, 1.0, 0.5324], ["C", 0.8333, 0.3333, 0.5324], ["C", 0.0, 0.6667, 0.5324], ["C", 0.0, 0.1667, 0.5324], ["Si", 0.1667, 0.5, 0.4909], ["Si", 0.3333, 0.8333, 0.4909], ["Si", 0.1667, 1.0, 0.4909], ["Si", 0.3333, 0.3333, 0.4909], ["Si", 0.5, 0.6667, 0.4909], ["Si", 0.5, 0.1667, 0.4909], ["Si", 0.6667, 0.5, 0.4909], ["Si", 0.8333, 0.8333, 0.4909], ["Si", 0.6667, 1.0, 0.4909], ["Si", 0.8333, 0.3333, 0.4909], ["Si", 0.0, 0.6667, 0.4909], ["Si", 0.0, 0.1667, 0.4909], ["C", 0.1667, 0.6667, 0.477], ["C", 0.3333, 0.0, 0.477], ["C", 0.1667, 0.1667, 0.477], ["C", 0.3333, 0.5, 0.477], ["C", 0.5, 0.8333, 0.477], ["C", 0.5, 0.3333, 0.477], ["C", 0.6667, 0.6667, 0.477], ["C", 0.8333, 0.0, 0.477], ["C", 0.6667, 0.1667, 0.477], ["C", 0.8333, 0.5, 0.477], ["C", 0.0, 0.8333, 0.477], ["C", 0.0, 0.3333, 0.477], ["Si", 0.1667, 0.6667, 0.4356], ["Si", 0.3333, 0.0, 0.4356], ["Si", 0.1667, 0.1667, 0.4356], ["Si", 0.3333, 0.5, 0.4356], ["Si", 0.5, 0.8333, 0.4356], ["Si", 0.5, 0.3333, 0.4356], ["Si", 0.6667, 0.6667, 0.4356], ["Si", 0.8333, 0.0, 0.4356], ["Si", 0.6667, 0.1667, 0.4356], ["Si", 0.8333, 0.5, 0.4356], ["Si", 0.0, 0.8333, 0.4356], ["Si", 0.0, 0.3333, 0.4356], ["C", 1.0, 0.5, 0.4219], ["C", 0.1667, 0.8333, 0.4219], ["C", 0.0, 0.0, 0.4219], ["C", 0.1667, 0.3333, 0.4219], ["C", 0.3333, 0.6667, 0.4219], ["C", 0.3333, 0.1667, 0.4219], ["C", 0.5, 0.5, 0.4219], ["C", 0.6667, 0.8333, 0.4219], ["C", 0.5, 1.0, 0.4219], ["C", 0.6667, 0.3333, 0.4219], ["C", 0.8333, 0.6667, 0.4219], ["C", 0.8333, 0.1667, 0.4219], ["Si", 1.0, 0.5, 0.3804], ["Si", 0.1667, 0.8333, 0.3804], ["Si", 0.0, 0.0, 0.3804], ["Si", 0.1667, 0.3333, 0.3804], ["Si", 0.3333, 0.6667, 0.3804], ["Si", 0.3333, 0.1667, 0.3804], ["Si", 0.5, 0.5, 0.3804], ["Si", 0.6667, 0.8333, 0.3804], ["Si", 0.5, 1.0, 0.3804], ["Si", 0.6667, 0.3333, 0.3804], ["Si", 0.8333, 0.6667, 0.3804], ["Si", 0.8333, 0.1667, 0.3804], ["C", 0.1667, 0.6667, 0.3665], ["C", 0.3333, 0.0, 0.3665], ["C", 0.1667, 0.1667, 0.3665], ["C", 0.3333, 0.5, 0.3665], ["C", 0.5, 0.8333, 0.3665], ["C", 0.5, 0.3333, 0.3665], ["C", 0.6667, 0.6667, 0.3665], ["C", 0.8333, 0.0, 0.3665], ["C", 0.6667, 0.1667, 0.3665], ["C", 0.8333, 0.5, 0.3665], ["C", 0.0, 0.8333, 0.3665], ["C", 0.0, 0.3333, 0.3665], ["H", 0.1667, 0.6667, 0.3431], ["H", 0.3333, 0.0, 0.3431], ["H", 0.1667, 0.1667, 0.3431], ["H", 0.3333, 0.5, 0.3431], ["H", 0.5, 0.8333, 0.3431], ["H", 0.5, 0.3333, 0.3431], ["H", 0.6667, 0.6667, 0.3431], ["H", 0.8333, 0.0, 0.3431], ["H", 0.6667, 0.1667, 0.3431], ["H", 0.8333, 0.5, 0.3431], ["H", 0.0, 0.8333, 0.3431], ["H", 0.0, 0.3333, 0.3431], ["Si", 0.0037, 0.4952, 0.9989], ["Si", 0.1649, 0.832, 0.998], ["Si", 0.0083, 0.9997, 0.9978], ["Si", 0.1592, 0.3274, 0.0001], ["Si", 0.3305, 0.6619, 0.997], ["Si", 0.343, 0.1684, 0.0001], ["Si", 0.5016, 0.4976, 0.0025], ["Si", 0.6659, 0.8262, 0.9999], ["Si", 0.5018, 0.9919, 0.9998], ["Si", 0.6707, 0.3345, 0.001], ["Si", 0.8353, 0.6655, 0.002], ["Si", 0.8315, 0.1676, 0.0001], ["C", 0.1674, 0.6664, 0.0119], ["C", 0.3343, 0.9961, 0.0126], ["C", 0.1714, 0.1658, 0.0128], ["C", 0.3305, 0.4962, 0.0125], ["C", 0.4988, 0.825, 0.0135], ["C", 0.5043, 0.3331, 0.015], ["C", 0.6686, 0.6651, 0.016], ["C", 0.8362, 0.9993, 0.0107], ["C", 0.6651, 0.1638, 0.0139], ["C", 0.8386, 0.4999, 0.0137], ["C", 0.0019, 0.8333, 0.0137], ["C", 0.9968, 0.3297, 0.0153], ["Si", 0.1669, 0.6669, 0.0541], ["Si", 0.3331, 0.9987, 0.0545], ["Si", 0.1674, 0.1663, 0.0546], ["Si", 0.3324, 0.4997, 0.0546], ["Si", 0.499, 0.8307, 0.0547], ["Si", 0.5008, 0.3331, 0.0557], ["Si", 0.6669, 0.6667, 0.0561], ["Si", 0.8342, 1.0, 0.0541], ["Si", 0.6664, 0.1662, 0.0551], ["Si", 0.8348, 0.5, 0.0551], ["Si", 0.0007, 0.8337, 0.055], ["Si", 0.9989, 0.3327, 0.0556], ["C", 0.1667, 0.5, 0.069], ["C", 0.3333, 0.8333, 0.069], ["C", 0.1667, 1.0, 0.069], ["C", 0.3333, 0.3333, 0.069], ["C", 0.5, 0.6667, 0.069], ["C", 0.5, 0.1667, 0.069], ["C", 0.6667, 0.5, 0.069], ["C", 0.8333, 0.8333, 0.069], ["C", 0.6667, 1.0, 0.069], ["C", 0.8333, 0.3333, 0.069], ["C", 0.0, 0.6667, 0.069], ["C", 0.0, 0.1667, 0.069], ["Si", 0.1667, 0.5, 0.1105], ["Si", 0.3333, 0.8333, 0.1105], ["Si", 0.1667, 1.0, 0.1105], ["Si", 0.3333, 0.3333, 0.1105], ["Si", 0.5, 0.6667, 0.1105], ["Si", 0.5, 0.1667, 0.1105], ["Si", 0.6667, 0.5, 0.1105], ["Si", 0.8333, 0.8333, 0.1105], ["Si", 0.6667, 1.0, 0.1105], ["Si", 0.8333, 0.3333, 0.1105], ["Si", 0.0, 0.6667, 0.1105], ["Si", 0.0, 0.1667, 0.1105], ["C", 0.1667, 0.6667, 0.1244], ["C", 0.3333, 0.0, 0.1244], ["C", 0.1667, 0.1667, 0.1244], ["C", 0.3333, 0.5, 0.1244], ["C", 0.5, 0.8333, 0.1244], ["C", 0.5, 0.3333, 0.1244], ["C", 0.6667, 0.6667, 0.1244], ["C", 0.8333, 0.0, 0.1244], ["C", 0.6667, 0.1667, 0.1244], ["C", 0.8333, 0.5, 0.1244], ["C", 0.0, 0.8333, 0.1244], ["C", 0.0, 0.3333, 0.1244], ["Si", 0.1667, 0.6667, 0.1658], ["Si", 0.3333, 0.0, 0.1658], ["Si", 0.1667, 0.1667, 0.1658], ["Si", 0.3333, 0.5, 0.1658], ["Si", 0.5, 0.8333, 0.1658], ["Si", 0.5, 0.3333, 0.1658], ["Si", 0.6667, 0.6667, 0.1658], ["Si", 0.8333, 0.0, 0.1658], ["Si", 0.6667, 0.1667, 0.1658], ["Si", 0.8333, 0.5, 0.1658], ["Si", 0.0, 0.8333, 0.1658], ["Si", 0.0, 0.3333, 0.1658], ["C", 1.0, 0.5, 0.1795], ["C", 0.1667, 0.8333, 0.1795], ["C", 0.0, 0.0, 0.1795], ["C", 0.1667, 0.3333, 0.1795], ["C", 0.3333, 0.6667, 0.1795], ["C", 0.3333, 0.1667, 0.1795], ["C", 0.5, 0.5, 0.1795], ["C", 0.6667, 0.8333, 0.1795], ["C", 0.5, 1.0, 0.1795], ["C", 0.6667, 0.3333, 0.1795], ["C", 0.8333, 0.6667, 0.1795], ["C", 0.8333, 0.1667, 0.1795], ["Si", 1.0, 0.5, 0.221], ["Si", 0.1667, 0.8333, 0.221], ["Si", 0.0, 0.0, 0.221], ["Si", 0.1667, 0.3333, 0.221], ["Si", 0.3333, 0.6667, 0.221], ["Si", 0.3333, 0.1667, 0.221], ["Si", 0.5, 0.5, 0.221], ["Si", 0.6667, 0.8333, 0.221], ["Si", 0.5, 1.0, 0.221], ["Si", 0.6667, 0.3333, 0.221], ["Si", 0.8333, 0.6667, 0.221], ["Si", 0.8333, 0.1667, 0.221], ["C", 0.1667, 0.6667, 0.2349], ["C", 0.3333, 0.0, 0.2349], ["C", 0.1667, 0.1667, 0.2349], ["C", 0.3333, 0.5, 0.2349], ["C", 0.5, 0.8333, 0.2349], ["C", 0.5, 0.3333, 0.2349], ["C", 0.6667, 0.6667, 0.2349], ["C", 0.8333, 0.0, 0.2349], ["C", 0.6667, 0.1667, 0.2349], ["C", 0.8333, 0.5, 0.2349], ["C", 0.0, 0.8333, 0.2349], ["C", 0.0, 0.3333, 0.2349], ["H", 0.1667, 0.6667, 0.2583], ["H", 0.3333, 0.0, 0.2583], ["H", 0.1667, 0.1667, 0.2583], ["H", 0.3333, 0.5, 0.2583], ["H", 0.5, 0.8333, 0.2583], ["H", 0.5, 0.3333, 0.2583], ["H", 0.6667, 0.6667, 0.2583], ["H", 0.8333, 0.0, 0.2583], ["H", 0.6667, 0.1667, 0.2583], ["H", 0.8333, 0.5, 0.2583], ["H", 0.0, 0.8333, 0.2583], ["H", 0.0, 0.3333, 0.2583], ["Si", 0.322, 0.6474, 0.9249], ["Al", 0.325, 0.5555, 0.8092], ["O", 0.8051, 0.6743, 0.7801], ["O", 0.9429, 0.1035, 0.7221], ["O", 0.6998, 0.9666, 0.9155], ["O", 0.185, 0.5131, 0.7827], ["O", 0.6705, 0.0152, 0.862], ["O", 0.9843, 0.235, 0.7742], ["O", 0.5173, 0.9737, 0.9657], ["O", 0.1835, 0.5734, 0.9021], ["Si", 0.6783, 0.6218, 0.8617], ["Si", 0.7212, 0.2575, 0.9401], ["O", 0.8598, 0.9575, 0.7834], ["O", 0.0132, 0.4749, 0.9636], ["O", 0.598, 0.6493, 0.7344], ["O", 0.3061, 0.9067, 0.8173], ["O", 0.7814, 0.5532, 0.8701], ["O", 0.3138, 0.6519, 0.9611], ["N", 0.6131, 0.3302, 0.6427], ["Si", 0.4132, 0.0751, 0.8126], ["O", 0.4216, 0.949, 0.7246], ["Al", 0.1514, 0.918, 0.8252], ["O", 0.2982, 0.1282, 0.8254], ["O", 0.0455, 0.8776, 0.8549], ["O", 0.3197, 0.3875, 0.8148], ["O", 0.1044, 0.7393, 0.7357], ["Si", 0.8334, 0.7595, 0.6702], ["O", 0.3253, 0.1581, 0.6364], ["O", 0.068, 0.8918, 0.7911], ["Si", 0.9158, 0.8439, 0.7778], ["Si", 0.9961, 0.3293, 0.9443], ["O", 0.8354, 0.7108, 0.6367], ["N", 0.0204, 0.4942, 0.6419], ["O", 0.2039, 0.6937, 0.6862], ["O", 0.8281, 0.1932, 0.9628], ["O", 0.8215, 0.6679, 0.966], ["Al", 0.2728, 0.7672, 0.7209], ["O", 0.2555, 0.0414, 0.921], ["N", 0.7627, 0.8001, 0.8718], ["O", 0.6503, 0.5856, 0.8257], ["Si", 0.0706, 0.232, 0.8838], ["O", 0.1906, 0.3218, 0.6358], ["O", 0.4262, 0.1296, 0.6854], ["O", 0.1554, 0.7951, 0.6365], ["O", 0.18, 0.3535, 0.735], ["Si", 0.5648, 0.2589, 0.7604], ["O", 0.6559, 0.8815, 0.6365], ["O", 0.4443, 0.3225, 0.9151], ["Si", 0.5935, 0.0287, 0.7227], ["O", 0.4887, 0.321, 0.7357], ["O", 0.034, 0.5771, 0.8587], ["O", 0.3822, 0.5363, 0.9197], ["Si", 0.4734, 0.1571, 0.6522], ["O", 0.314, 0.6689, 0.6362], ["O", 0.5289, 0.5103, 0.9673], ["O", 0.8386, 0.3569, 0.6887], ["O", 0.1174, 0.3109, 0.9658], ["Si", 0.8647, 0.4842, 0.8528], ["Si", 0.5041, 0.7139, 0.751], ["Al", 0.5436, 0.9655, 0.9282], ["O", 0.6876, 0.3441, 0.9652], ["O", 0.6625, 0.7933, 0.9642], ["Al", 0.6099, 0.51, 0.7186], ["O", 0.9753, 0.4219, 0.7405], ["O", 0.5687, 0.1452, 0.8272], ["O", 0.697, 0.5932, 0.6806], ["Si", 0.0887, 0.391, 0.7606], ["O", 0.9917, 0.8561, 0.9123], ["O", 0.0671, 0.1403, 0.819], ["Si", 0.5801, 0.4599, 0.6588], ["O", 0.8675, 0.3358, 0.9212], ["O", 0.1937, 0.183, 0.6931], ["O", 0.4891, 0.0297, 0.637], ["O", 0.8498, 0.5089, 0.8175], ["O", 0.3775, 0.1837, 0.9654], ["O", 0.4781, 0.6801, 0.7849], ["Si", 0.9499, 0.8953, 0.8803], ["Si", 0.7425, 0.9954, 0.6634], ["O", 0.4087, 0.8088, 0.9133], ["Si", 0.4153, 0.1741, 0.931], ["Al", 0.3741, 0.2319, 0.7054], ["Si", 0.8265, 0.3725, 0.7239], ["O", 0.6445, 0.4005, 0.7803], ["N", 0.8401, 0.1691, 0.6439], ["Si", 0.7123, 0.1534, 0.842], ["O", 0.3646, 0.681, 0.7326], ["N", 0.5611, 0.15, 0.9229], ["Si", 0.7322, 0.5392, 0.8027], ["O", 0.1497, 0.8368, 0.9617], ["N", 0.9419, 0.0545, 0.88], ["Si", 0.1075, 0.9322, 0.9393], ["O", 0.9105, 0.8328, 0.7391], ["O", 0.6536, 0.6065, 0.9197], ["N", 0.8002, 0.8903, 0.6821], ["O", 0.0256, 0.0157, 0.6371], ["Si", 0.6715, 0.6512, 0.9536], ["O", 0.4424, 0.1225, 0.7775], ["O", 0.8075, 0.1377, 0.8157], ["Si", 0.232, 0.2414, 0.8329], ["Si", 0.9311, 0.1193, 0.8002], ["Si", 0.9373, 0.336, 0.6634], ["Si", 0.4907, 0.4867, 0.9081], ["Si", 0.0848, 0.2388, 0.7102], ["O", 0.642, 0.909, 0.7387], ["Si", 0.155, 0.5328, 0.8673], ["O", 0.8062, 0.5305, 0.7261], ["O", 0.0665, 0.2809, 0.9166], ["O", 0.4732, 0.3994, 0.6875], ["Si", 0.7544, 0.9563, 0.8837], ["O", 0.2168, 0.238, 0.8683], ["O", 0.9608, 0.7582, 0.6895], ["Al", 0.8112, 0.9232, 0.7229], ["O", 0.5147, 0.5168, 0.873], ["O", 0.0536, 0.3163, 0.6832], ["N", 0.6712, 0.2156, 0.737], ["O", 0.0352, 0.9991, 0.962], ["Al", 0.1686, 0.1683, 0.6529], ["O", 0.7913, 0.3105, 0.8572], ["O", 0.2845, 0.6015, 0.8433], ["O", 0.0675, 0.3554, 0.8628], ["Si", 0.9556, 0.7129, 0.7237], ["O", 0.5126, 0.5195, 0.6353], ["O", 0.6615, 0.0374, 0.6895], ["Si", 0.1735, 0.6639, 0.6527]]}, "definitions": "The barrier for holes is the channel's valence edge less the insulator's, and that for electrons is the insulator's conduction edge less the channel's. By our own rule, the glass's valence edge passes over one filled level for every 20 anions, which in oxides usually puts it 0.2 to 0.7 eV under the highest, and with nitrogen can put it further. Its conduction edge passes over up to as many empty levels that are spread over fewer than ten atoms.", "run_times": ["r²SCAN and HSE06 on the channel's crystal (8 atoms): 8 s on 16 vCPUs (Intel Xeon).", "melt, quench and vibrations of the glass with PET-MAD, 6 runs (118 atoms): 1,769 to 3,896 s each on 4 vCPUs (AMD EPYC).", "r²SCAN relaxation of the glass in the DFT code, 6 runs (118 atoms): 90 to 330 s each on 16 vCPUs (AMD EPYC, Intel Xeon).", "levels of the glass in the DFT code, once with HSE06 and twice with dielectric-dependent PBE0, 6 runs (118 atoms): 316 to 517 s each on 16 vCPUs (AMD EPYC, Intel Xeon).", "melt and quench of the insulator on the channel with PET-MAD, 10 runs (292 atoms): 755 to 5,074 s each on 16 vCPUs (AMD EPYC, Intel Xeon).", "r²SCAN relaxation of the stack in the DFT code, 10 runs (388 atoms): 154 to 394 s each on 16 vCPUs (AMD EPYC, Intel Xeon)."]}